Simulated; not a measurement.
{"formula": "BaSrGe", "space_group": "Pnma", "property": "spin–orbit splittings at the band edges", "method": {"name": "r²SCAN with spin–orbit coupling", "program": "dft", "known_error": "In our tests on 11 semiconductors with no atom heavier than tellurium, r²SCAN's split-off energies were typically 5% under the measured ones (in Carrier and Wei, arXiv:cond-mat/0403409), while its gaps are usually too narrow, and its spin splittings have had only one test against measurement (Sakano et al., arXiv:1205.3005)."}, "notes": ["The bands, and so the gap, were made self-consistent with spin–orbit coupling, with no atom moved.", "The crystal has an inversion, which with time reversal keeps every level twofold, so no band's spins are split."], "caution": "The crystal's structure or ground state is in some doubt; see the notes after the results.", "values": {"r²SCAN_gap_without_the_coupling_eV": 0.19, "r²SCAN_gap_with_the_coupling_eV": 0.19, "valence_top_at": "Γ", "conduction_bottom_at": "Γ", "valence_spin_splitting_meV": 0, "valence_spin_splitting_coefficient_α_eV_Å": 0, "conduction_spin_splitting_meV": 0, "conduction_spin_splitting_coefficient_α_eV_Å": 0}, "structure": {"cell": {"a": 8.626, "b": 5.272, "c": 9.626}, "sites": [["Ba", "4c", 0.0257, 0.25, 0.1753], ["Sr", "4c", 0.1447, 0.25, 0.5796], ["Ge", "4c", 0.2671, 0.25, 0.8978]], "relaxed_in": "r²SCAN", "starting_structure": "a calculated one from the Open Quantum Materials Database"}, "ground_state": {"method": "r²SCAN", "program": "dft", "energy_above_hull_meV_per_atom": 0, "magnetic_order": "none"}, "notes_on_the_results": {"notes": ["Without the coupling, neither edge is a threefold level that lies clear of the other bands, so no split-off energy is given.", "The remaining notes are on the crystal's structure and ground state.", "Learned potentials relaxed some other structures of this formula and put them higher, and DFT didn't calculate them, so one may still be lower.", "In r²SCAN, a gap as narrow as this crystal's is often half the real one, or less."]}, "run_times": {"this_property": ["r²SCAN+SOC single point with band energies (12 atoms, 54 k-points, with a search for the band edges over many further k-points): 21 s on 16 vCPUs (AMD EPYC)."]}}